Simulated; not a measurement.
{"formula": "La2Mo3O12", "space_group": "C2/c", "property": "band gap", "method": {"name": "HSE06, without phonons or spin–orbit coupling, but for the values that name the coupling", "program": "dft"}, "notes": ["Coordinates of k are in the reciprocal axes of the conventional cell."], "values": {"band_gap_eV": 5.1, "gap_type": "direct", "valence_top_at": "Γ", "conduction_bottom_at": "Γ", "least_direct_gap_eV": 5.1, "band_gap_with_spin_orbit_eV": 5.1}, "measured": ["Measured: band gap 3.6 eV (crystalline La2Mo3O12 with isolated MoO4 tetrahedra, powder, diffuse reflectance)."], "structure": {"cell": {"a": 7.594, "b": 11.909, "c": 12.035, "beta": 108.26}, "sites": [["La", "8f", 0.1706, 0.1236, 0.0908], ["Mo", "4e", 0, 0.8751, 0.25], ["Mo", "8f", 0.1656, 0.3708, 0.5746], ["O", "8f", 0.0169, 0.447, 0.9007], ["O", "8f", 0.0621, 0.2748, 0.4616], ["O", "8f", 0.1203, 0.2036, 0.8797], ["O", "8f", 0.157, 0.0442, 0.4576], ["O", "8f", 0.1622, 0.0385, 0.7168], ["O", "8f", 0.232, 0.1978, 0.291]], "relaxed_in": "r²SCAN", "starting_structure": "a calculated one from the Materials Project"}, "ground_state": {"method": "r²SCAN", "program": "dft", "energy_above_hull_meV_per_atom": 0, "band_gap_eV": 4.03, "magnetic_order": "none"}, "notes_on_the_results": {"notes": ["The conduction bands are as low at the zone-boundary point k = (0, 1, 0), to within 0.01 eV.", "Spin–orbit coupling doesn't change the gap in r²SCAN on this structure, and so is taken not to change HSE06's."], "on_the_method": {"known_error": "In our tests on 35 oxides of early transition metals to which it gave over 4 eV, HSE06's gap was always wider than the measured one, mostly an edge of absorption, by 1.0 eV on average."}}, "run_times": {"this_property": ["HSE06 single point with band energies (34 atoms, 12 k-points, bands at 5 k-points): 51 s on 16 vCPUs (AMD EPYC).", "r²SCAN+SOC single point with band energies (34 atoms, 18 k-points, with a search for the band edges over many further k-points): 58 s on 16 vCPUs (Intel Xeon).", "Together these used 29 vCPU-minutes.", "Of these, the runs added for a study of the band edges with spin–orbit coupling (methods run: r²SCAN+SOC) used 15 vCPU-minutes.", "A calculation may also rest on runs that weren't added for it."]}}